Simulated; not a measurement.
{"formula": "Rb2Cu2ThS4", "space_group": "C2/m", "property": "electric field gradients and quadrupole couplings", "method": {"name": "r²SCAN", "program": "dft", "known_error": "In our tests on 74 crystals, 83 quadrupole couplings of various elements lay typically 10% from the measured ones, and within 25% four times in five, though small ones can be far off."}, "notes": ["The gradients are for atoms at rest. Vzz is the tensor's principal value of largest size. A coupling is the size of eQVzz/h, for the isotope's tabulated quadrupole moment Q (Stone, IAEA, INDC(NDS)-0833, 2021). A site's number counts its element's sites in the structure's order.", "Spin–orbit coupling is left out, which can move the gradients at and beside Th. In our tests it moved some heavy elements' by next to nothing, and Bi's in Bi₂Se₃ by over half.", "We haven't compared a gradient at Th with measurement, so the known error doesn't cover it.", "The remaining notes are on the crystal's structure and ground state.", "r²SCAN puts Cu's and Ag's filled d levels too high, so such a compound's gap is typically 0.6 to 1.1 eV too narrow, and can close."], "values": {"sites": {"Rb": {"Vzz_1e21_V_per_m2": -3.18, "asymmetry": 0.2, "isotope": "87Rb", "quadrupole_coupling_size_MHz": 10.3, "highest_NQR_line_MHz": 5.17}, "Cu": {"Vzz_1e21_V_per_m2": -1.13, "asymmetry": 0.78, "Vzz_axis": "along b", "isotope": "63Cu", "quadrupole_coupling_size_MHz": 6.01, "highest_NQR_line_MHz": 3.3}, "Th": {"Vzz_1e21_V_per_m2": 15.7, "asymmetry": 0.23, "isotope": "229Th", "quadrupole_coupling_size_MHz": 1180, "highest_NQR_line_MHz": 350}, "S1": {"Vzz_1e21_V_per_m2": -5.33, "asymmetry": 0.12, "isotope": "33S", "quadrupole_coupling_size_MHz": 8.94, "highest_NQR_line_MHz": 4.48}, "S2": {"Vzz_1e21_V_per_m2": 4.41, "asymmetry": 0.0, "isotope": "33S", "quadrupole_coupling_size_MHz": 7.4, "highest_NQR_line_MHz": 3.7}}}, "structure": {"cell": {"a": 14.662, "b": 4.051, "c": 7.853, "beta": 109.49}, "sites": [["Rb", "4i", 0.1388, 0, 0.5643], ["Cu", "4i", 0.3201, 0, 0.0143], ["Th", "2a", 0, 0, 0], ["S", "4i", 0.2002, 0, 0.1607], ["S", "4i", 0.4764, 0, 0.2294]], "relaxed_in": "r²SCAN", "starting_structure": "a calculated one from the Alexandria database"}, "ground_state": {"method": "r²SCAN", "program": "dft", "energy_above_hull_meV_per_atom": 5, "magnetic_order": "none"}, "notes_on_the_results": {"notes": ["By Löwdin's projections, Cu's d orbitals hold 9.80 electrons, and dxy + dx²−y² − (dxz + dyz)/2 − dz² is −0.02, with z along the axis of Vzz. These counts move charge from anions to cations, so they compare only between sites with like neighbours, and to about 0.03 electron. A positive imbalance makes Vzz more positive, but uneven p orbitals, which aren't counted, often outweigh it."]}, "run_times": {"this_property": ["r²SCAN single point with electric field gradients (9 atoms, 200 k-points): 28 s on 4 vCPUs (Intel Xeon).", "r²SCAN single point (9 atoms, 200 k-points): 20 s on 4 vCPUs (Intel Xeon).", "Together these used 3.2 vCPU-minutes."]}}